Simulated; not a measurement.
{"formula": "Ga4SnS7", "space_group": "Pc", "property": "relaxed structure and formation energy", "method": {"name": "r²SCAN", "program": "dft", "known_error": "On compounds other than oxides and halides in our tests, it missed measured formation enthalpies by 0.06 eV per atom and volumes by 1.6% on average. Its competing phases and elements may have used any of our builds. Put on one zero, their energies agreed within 0.13 meV per atom in nine of ten, but about one magnetic run in fifty ended in another state."}, "notes": ["A learned potential took the relaxation's first steps, and DFT finished it. No distortion of lower symmetry was looked for, except any that an order of spins or orbitals brings, so the crystal may be unstable against one.", "The values with spin–orbit coupling rest on a further run, with no atom moved. All the others leave it out.", "The hull is built from a list of measured and predicted phases of these elements, in the same method. Most of those were relaxed by a learned potential and then loosely by DFT, which in a few left the potential's cell as it was.", "A label such as Ga1 counts that element's sites, in the structure's order.", "Our list of phases has no other structure of this formula, so none was compared.", "The gap in r²SCAN is typically 20 to 30% too narrow, by our tests."], "values": {"formation_energy_eV_per_atom": -0.777, "energy_above_hull_meV_per_atom": 0, "cohesive_energy_eV_per_atom": 3.72, "band_gap_eV": 2.7, "gap_is_direct": false, "least_direct_gap_eV": 2.91, "density_g_per_cm3": 3.67, "volume_Å3_per_atom": 23.48, "magnetic_order": "none", "formation_energy_with_spin_orbit_eV_per_atom": -0.775, "band_gap_with_spin_orbit_eV": 2.7, "least_direct_gap_with_spin_orbit_eV": 2.91, "dimensions_of_bonding": 3, "is_polar": true, "nearest_neighbours_Å": {"Ga–S": 2.22, "Sn–S": 2.65}, "neighbours": {"Ga1, Ga2, Ga3 and Ga4": "4 S at 2.22 to 2.34 Å [GaS₄ tetrahedron, angles 103 to 118°]", "Sn": "4 S at 2.65 to 2.99 Å [SnS₄, all to one side, with angles of 78 to 154°]", "S1, S5 and S7": "2 Ga at 2.26 to 2.30 Å (103 to 106° apart) and 1 Sn at 2.65 to 2.92 Å", "S2 and S4": "3 Ga at 2.29 to 2.34 Å", "S3": "2 Ga at 2.22 and 2.23 Å (104° apart)", "S6": "2 Ga at 2.25 and 2.27 Å (107° apart) and 1 Sn at 2.99 Å"}, "shortest_distances_of_other_pairs_Å": {"Ga–Ga": 3.52, "Ga–Sn": 3.53}, "lowest_mixture_of_other_formulas": [{"formula": "Ga2S3", "space_group": "Cc", "share_of_atoms": 0.625, "formation_energy_eV_per_atom": -0.813, "structure_is_from": "the Materials Project"}, {"formula": "Ga2Sn2S5", "space_group": "Pna2_1", "share_of_atoms": 0.375, "formation_energy_eV_per_atom": -0.686, "structure_is_from": "the Materials Project"}], "energy_above_that_mixture_meV_per_atom": -12}, "measured": ["Measured at an unlisted temperature: a = 7.269 Å, b = 6.361 Å, c = 12.408 Å and β = 106.56° (Luo et al., Chemistry of Materials, 2014; COD 4001920). The relaxed volume is 2.5% larger. In the measured cell, the relaxed fractional coordinates put every atom within 0.09 Å of its measured place.", "Measured: band gap 3.1 eV (monoclinic).", "Measured: band gap 3.1 eV.", "Measured: density 3.757 g/cm³ (monoclinic, calculated from X-ray cell).", "Measured: volume 22.91 Å³/atom (293 K, diffraction)."], "structure": {"cell": {"a": 7.31, "b": 6.42, "c": 12.515, "beta": 106.36}, "sites": [["Ga", "2a", 0, 0.0605, 0], ["Ga", "2a", 0.2491, 0.4251, 0.508], ["Ga", "2a", 0.3703, 0.2469, 0.2424], ["Ga", "2a", 0.5044, 0.0726, 0.0022], ["Sn", "2a", 0.8489, 0.3677, 0.1984], ["S", "2a", 0.0916, 0.0642, 0.1915], ["S", "2a", 0.2163, 0.2435, 0.9294], ["S", "2a", 0.3629, 0.4198, 0.6924], ["S", "2a", 0.4771, 0.2628, 0.4367], ["S", "2a", 0.6029, 0.0608, 0.1935], ["S", "2a", 0.7325, 0.2586, 0.9565], ["S", "2a", 0.9626, 0.2702, 0.4358]], "relaxed_in": "r²SCAN", "before_relaxation": {"source": "a measured one from the Crystallography Open Database", "space_group": "Pc", "cell": {"a": 7.269, "b": 6.361, "c": 12.408, "beta": 106.56}, "sites": [["Ga", "2a", 0, 0.0627, 0], ["Ga", "2a", 0.2514, 0.4225, 0.5097], ["Ga", "2a", 0.3738, 0.2488, 0.2437], ["Ga", "2a", 0.5075, 0.0757, 0.0021], ["Sn", "2a", 0.8498, 0.3801, 0.1976], ["S", "2a", 0.0915, 0.0692, 0.1931], ["S", "2a", 0.2169, 0.2449, 0.9285], ["S", "2a", 0.368, 0.4135, 0.6951], ["S", "2a", 0.4828, 0.2634, 0.4391], ["S", "2a", 0.6094, 0.0647, 0.1948], ["S", "2a", 0.7327, 0.2652, 0.9536], ["S", "2a", 0.9613, 0.2716, 0.4375]]}}, "notes_on_the_results": {"notes": ["Through its 4 S, each Ga shares an edge with 0 to 1 Sn, and corners with 5 to 6 Ga (Ga–S–Ga 103 to 111°) and 0 to 2 Sn. Through its 4 S, Sn shares edges with 2 Ga, and corners with 4 Ga.", "The formation energy is relative to α-Ga, grey Sn and orthorhombic S₈.", "The relaxed crystal is itself among the listed phases, and the Materials Project or the COD lists a sample in its space group.", "No moments survive from a start with parallel spins.", "The band gap is indirect, from the zone-boundary point k = (0.5, 0, 0) to Γ. The least direct gap lies at Γ. Here k is in the reciprocal axes of the conventional cell."]}, "run_times": {"relaxation_and_ground_state": ["The learned potential PET-MAD, first guess at the structure, which DFT may not use (24 atoms): 11 s on 4 vCPUs (AMD EPYC).", "r²SCAN single point, 2 runs (24 atoms): 11 s (24 k-points, spin-polarised) and 24 s (72 k-points) on 16 vCPUs (AMD EPYC).", "r²SCAN single point (24 atoms, 12 k-points): 10 s on 4 vCPUs (AMD EPYC).", "r²SCAN relaxation (24 atoms, 24 k-points, 6 steps): 16 s on 16 vCPUs (AMD EPYC).", "r²SCAN single point with band energies, 2 runs (24 atoms, 24 k-points): 14 s (bands at 26 k-points) and 22 s (bands at 70 k-points) on 16 vCPUs (AMD EPYC).", "r²SCAN+SOC single point with band energies (24 atoms, 12 k-points, bands at 13 k-points): 23 s on 16 vCPUs (AMD EPYC).", "Together these used 31 vCPU-minutes."]}}